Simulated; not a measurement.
{"property": "core-level binding energies and their shifts (XPS)", "surface": "bare Ru(0001)", "species": "MeSO3H (methanesulfonic acid), after a reaction on the surface. It is split into CH3O2S (bonded to the surface's Ru) and OH (bonded to the surface's Ru). Within the adsorbate 1 S–O bond opened.", "structure_from": "r²SCAN+rVV10 in our DFT code relaxed it, after a search with a learned potential. That search was for the whole adsorbate and met this product on the way, so other products may lie lower, and the barrier to it wasn't calculated. In that functional it lies at -3.21 eV from the clean slab and the free adsorbate.", "series": ["Core levels of the products of the adsorption of MeSO3H on the close-packed faces of bare metals, changing the metal", "Core levels of the products of the adsorption of MeSO3H on the metals, nitrides and oxides that meet in selective deposition, changing the surface", "Core levels of the products of the adsorption of MeSO3H on Ru(0001), changing how the surface is ended"], "slab": "The slab was cut from the bulk crystal, with 4 atomic layers. The lowest 2 are held at the bulk's places. Here its cell has 64 Ru, C, S, 3 O and 4 H in all, on 1.01 nm², which makes 0.99 of the added species per nm².", "definition": "A binding energy is the energy that takes one electron out of that atom's core shell, with the other electrons relaxed and the nuclei held, as in the main line of an X-ray photoelectron spectrum (XPS). It counts from the Fermi level. For a shift from a gas, the clean face's work function is added. A shift is this line less the other, so that a positive one is a higher binding energy. Its initial-state part is the change in the depth of the shell's Kohn–Sham level without a hole, and its final-state part is the rest, which is negative where the hole is better screened. Satellites, multiplets and vibrations are left out.", "method": "Plane-wave PAW DFT in VASP 6.6.1, in r²SCAN, RPBE and PBEsol, all on that one structure, with a cutoff of 450 eV, real-space projectors, Gaussian smearing of 0.15 eV, a shifted 3×3 mesh, and the Coulomb kernel cut off across the vacuum. The PAW files are Ru, C, S_GW, O and H. Each energy is the difference of two self-consistent total energies, with and without the hole (ΔSCF). The hole is spherical and has no spin, and the rest of the core is frozen. The runs have no spin. The electron goes to the Fermi level. Our own classical correction, for a charge and its mirror image with the calculated dipole, takes out the repulsion of the hole's periodic images. Charges are Bader's, from critic2, and count the hole's own. They're only a rough guide to a shift, since a hole makes its atom's basin swell, and the border between two atoms of one element moves easily. So a species' gain of Bader electrons overstates what the hole draws from the slab, most of all where its atom is bonded to the surface. A bond here is a distance within about 0.4 Å of the sum of two covalent radii.", "scale": "The calculation gives only differences, so each functional is made to match one measured line of each element, which no shift depends on: S 2p3/2 at 170.2 eV in H2S gas (as given by Jolly, 1980); O 1s at 539.9 eV in H2O gas (as given by Ozaki et al., 2016); C 1s at 290.84 eV in CH4 gas (as given by Wang and Chong, 2025); Ru 3d5/2 at 280 eV from the Fermi level in ruthenium (as given by the X-Ray Data Booklet).", "known_errors": "Our lab check was on faces of metals, clean and with atoms or small molecules. r²SCAN missed 19 measured shifts of the substrate's own top atoms by 0.07 eV on average, or 20% of their mean size (RPBE by 0.06 eV and PBEsol by 0.06 eV), and by 0.1 at most, and had the right sign in 15 of the 15 of 0.2 eV or more. It missed 34 binding energies by 0.20 eV on average, or 0.05% (RPBE by 0.26 eV and PBEsol by 0.27 eV), and by 0.7 at most. In a change of those from one species or surface to another it missed by 0.29 eV, or 23% of the changes' mean size. That met our own marks. It had no case like this one, with such a species on this sort of substrate, so these values' errors may be larger. On the molecules by which we chose the PAW files, r²SCAN's shifts differed on average from those of all-electron PySCF, whose whole core relaxes, by 0.29 eV for S (6%; 6 molecules; 0.05 eV in the final-state part alone), 0.03 eV for O (2%; 8 molecules; 0.05 eV in the final-state part alone), 0.05 eV for C (1%; 10 molecules; 0.03 eV in the final-state part alone) and 0.34 eV for Ru (5%; 3 molecules; 0.07 eV in the final-state part alone). In tests on Al, Cu or Ru, a line moved by 0.02 eV on average and 0.07 at most with the holes twice as far apart, at the same coverage (6 holes, in PBEsol); by 0.01 eV on average and 0.02 at most with a finer k-mesh (6 holes, in PBEsol); by 0.04 eV on average and 0.14 at most with a cutoff of 600 eV and exact projectors (6 holes, in r²SCAN). At the top of a tall species the holes' distance moved one by 0.11 eV. No thicker slab of a metal was tested. No shift of a surface species from a free molecule was checked against measurements, and such a one also has the error of the face's vacuum level. The lines are for this coverage, and include the field of the species in the other cells. In three PBEsol tests outside metals, a quarter of the coverage moved a line by 0.14 to 0.37 eV, or 14 to 27% of the species' change to the vacuum level. A line also depends on its structure: bonds 0.02 Å shorter moved one molecule's Hf 4f by 0.22 eV.", "substrate": {"about": "Its own lines are of a hole in a supercell of 96 atoms of the bulk crystal, at the slab's calculated lattice. The scales' crystals have lattices of their own, so even a pure metal's line can differ a little from the one that sets its scale.", "binding_energy_eV": {"Ru 3d5/2": {"r²SCAN": 279.99, "RPBE": 280.0, "PBEsol": 279.99}}, "clean_face's_work_function_eV": {"r²SCAN": 5.05, "RPBE": 4.87, "PBEsol": 5.17}, "work_function_with_the_species_in_r²SCAN_eV": 4.13}, "lines": [{"line": "S 2p3/2", "atom": "S1", "which_is": "S in CH3O2S, bonded to 2 O and C, and to Ru of the surface", "atoms_like_it_with_itself": 1, "bond_lengths_ang": {"O": [1.52, 1.52], "C": [1.78], "surface Ru": [2.26]}, "height_over_the_clean_face's_outermost_heavy_atom_ang": 2.1, "binding_energy_eV": {"r²SCAN": 166.25, "RPBE": 166.14, "PBEsol": 166.1}, "shifts": [{"from": "free MeSO3H's S bonded to 3 O and C", "eV": {"r²SCAN": -3.56, "RPBE": -3.52, "PBEsol": -3.27}, "initial-state_part_in_r²SCAN_eV": -0.28, "final-state_part_in_r²SCAN_eV": -3.28}], "in_r²SCAN": {"bader_charge_without_and_with_the_hole_e": [1.87, 1.19], "species'_gain_of_bader_electrons_with_the_hole": 0.76, "correction_for_the_hole's_images_already_included_eV": -0.01}}, {"line": "O 1s", "atom": "O2", "which_is": "O in OH, bonded to H, and to 3 Ru of the surface", "atoms_like_it_with_itself": 1, "bond_lengths_ang": {"H": [0.96], "surface Ru": [2.17, 2.18, 2.22]}, "height_over_the_clean_face's_outermost_heavy_atom_ang": 1.6, "binding_energy_eV": {"r²SCAN": 531.4, "RPBE": 531.41, "PBEsol": 531.57}, "shifts": [{"from": "free MeSO3H's O bonded to H and S", "eV": {"r²SCAN": -3.85, "RPBE": -3.83, "PBEsol": -3.5}, "initial-state_part_in_r²SCAN_eV": 0.02, "final-state_part_in_r²SCAN_eV": -3.87}], "in_r²SCAN": {"bader_charge_without_and_with_the_hole_e": [-1.2, -0.84], "species'_gain_of_bader_electrons_with_the_hole": 0.54, "correction_for_the_hole's_images_already_included_eV": 0.0}}, {"line": "C 1s", "atom": "C3", "which_is": "C in CH3O2S, bonded to 3 H and S", "atoms_like_it_with_itself": 1, "bond_lengths_ang": {"H": [1.09, 1.09, 1.09], "S": [1.78]}, "height_over_the_clean_face's_outermost_heavy_atom_ang": 3.6, "binding_energy_eV": {"r²SCAN": 285.18, "RPBE": 285.2, "PBEsol": 285.17}, "shifts": [{"from": "free MeSO3H's C bonded to 3 H and S", "eV": {"r²SCAN": -1.9, "RPBE": -1.95, "PBEsol": -1.76}, "initial-state_part_in_r²SCAN_eV": 0.52, "final-state_part_in_r²SCAN_eV": -2.42}], "in_r²SCAN": {"bader_charge_without_and_with_the_hole_e": [-0.19, -1.17], "species'_gain_of_bader_electrons_with_the_hole": 0.62, "correction_for_the_hole's_images_already_included_eV": -0.11}}, {"line": "O 1s", "atom": "O4", "which_is": "O in CH3O2S, bonded to S, and to Ru of the surface", "atoms_like_it_with_itself": 2, "bond_lengths_ang": {"S": [1.52], "surface Ru": [2.19]}, "height_over_the_clean_face's_outermost_heavy_atom_ang": 2.2, "binding_energy_eV": {"r²SCAN": 530.92, "RPBE": 530.92, "PBEsol": 531.05}, "shifts": [{"from": "free MeSO3H's O bonded to S", "eV": {"r²SCAN": -2.47, "RPBE": -2.54, "PBEsol": -2.3}, "initial-state_part_in_r²SCAN_eV": 1.09, "final-state_part_in_r²SCAN_eV": -3.56}], "in_r²SCAN": {"bader_charge_without_and_with_the_hole_e": [-1.24, -0.78], "species'_gain_of_bader_electrons_with_the_hole": 0.64, "correction_for_the_hole's_images_already_included_eV": -0.02}}, {"line": "Ru 3d5/2", "atom": "Ru5", "which_is": "surface Ru bonded to 9 Ru, and to O of the species", "atoms_like_it_with_itself": 5, "bond_lengths_ang": {"Ru": "2.58 to 2.74", "species O": [2.17]}, "height_over_the_clean_face's_outermost_heavy_atom_ang": 0.0, "binding_energy_eV": {"r²SCAN": 279.79, "RPBE": 279.8, "PBEsol": 279.82}, "shifts": [{"from": "the substrate's own line", "eV": {"r²SCAN": -0.21, "RPBE": -0.2, "PBEsol": -0.17}, "initial-state_part_in_r²SCAN_eV": -0.14, "final-state_part_in_r²SCAN_eV": -0.07}], "in_r²SCAN": {"bader_charge_without_and_with_the_hole_e": [0.13, -0.16], "range_of_the_like_atoms'_initial-state_shifts_from_this_one_eV": [-0.04, 0.04], "correction_for_the_hole's_images_already_included_eV": 0.0}}, {"line": "Ru 3d5/2", "atom": "Ru6", "which_is": "surface Ru bonded to 9 Ru, and to S of the species", "atoms_like_it_with_itself": 1, "bond_lengths_ang": {"Ru": "2.62 to 2.76", "species S": [2.26]}, "height_over_the_clean_face's_outermost_heavy_atom_ang": 0.0, "binding_energy_eV": {"r²SCAN": 279.7, "RPBE": 279.71, "PBEsol": 279.71}, "shifts": [{"from": "the substrate's own line", "eV": {"r²SCAN": -0.3, "RPBE": -0.29, "PBEsol": -0.28}, "initial-state_part_in_r²SCAN_eV": -0.37, "final-state_part_in_r²SCAN_eV": 0.07}], "in_r²SCAN": {"bader_charge_without_and_with_the_hole_e": [-0.01, -0.29], "correction_for_the_hole's_images_already_included_eV": 0.0}}], "agreement_of_the_functionals": {"shifts_whose_sign_they_agree_on": 6, "shifts_whose_sign_they_disagree_on": 0, "their_mean_span": "0.19 eV, or 9% of the shifts' mean size"}, "clean_face's_top_atoms'_binding_energies_in_r²SCAN_eV": ["Ru bonded to 9 Ru, 0.0 Å deep: 279.65", "Ru bonded to 12 Ru, 2.0 Å deep: 280.16"], "structure": {"about": "In Å, with z along the outward normal. The atoms with lines are numbered, and the rest of the species and the slab's nearest atoms follow.", "cell_ang": [[10.788, 0.0, 0.0], [-5.394, 9.343, 0.0], [0.0, 0.0, 21.0]], "atoms": ["S1 0.00 0.00 0.00", "O2 3.60 1.10 -0.50", "C3 0.73 -0.44 1.57", "O4 -0.14 1.51 0.10", "Ru5 4.92 1.82 -2.05", "Ru6 0.87 -0.51 -2.02", "O -1.38 -0.63 0.09", "H 1.71 0.01 1.61", "H 0.79 -1.53 1.60", "H 0.07 -0.06 2.35", "H 3.75 1.27 0.44", "Ru -1.84 -0.53 -2.04", "Ru 2.29 1.86 -2.07", "Ru -0.44 1.88 -2.03", "Ru 3.60 -0.48 -2.05", "Ru 4.94 0.28 -4.12", "Ru 6.30 2.62 -4.10", "Ru 3.60 2.63 -4.12", "Ru 0.90 -2.06 -4.13", "Ru -0.46 0.29 -4.12", "Ru 2.24 0.28 -4.13", "Ru 7.61 1.86 -2.07", "Ru -0.46 -2.87 -2.08", "Ru 2.24 -2.85 -2.06", "Ru 6.29 -0.51 -2.07", "Ru 6.30 4.18 -2.06", "Ru 3.59 4.22 -2.07", "Ru 2.23 6.50 -2.07"]}, "run_times": ["the ground state of a slab in VASP, in PBEsol and then RPBE and then r²SCAN (73 atoms): 1,432 s on 16 vCPUs (Intel Xeon).", "a core hole of a slab in VASP, in PBEsol and then RPBE and then r²SCAN, 6 runs (73 atoms): 1,447 to 2,470 s each on 16 vCPUs (AMD EPYC, Intel Xeon)."]}